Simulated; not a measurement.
{"formula": "PtAu2Zn", "space_group": "P4mm", "property": "optical response and colour of a metal", "method": {"name": "r²SCAN", "program": "dft", "known_error": "In our tests on 21 metals, its reflectance near 633 nm missed the measured one by 4 percentage points in the median, but by 19 to 28 in copper, TiN and AuAl₂, and in an earlier test by 38 in VN."}, "notes": ["The spectrum is that of independent particles, without local fields or spin–orbit coupling. The free electrons' damping isn't calculated, but taken as 0.1 eV. The transitions between bands are smeared by 0.1 eV, and their lifetimes, which would smooth peaks and dips, are left out.", "A reflectance is a flat surface's at normal incidence, and the colour is that of its mirror reflection in daylight. They and ε are means over polarisations. The film is free-standing and has that mean ε, and the sunlight is AM1.5G. The sphere is far smaller than the wavelength, and a value for a range is a mean over photon energy.", "r²SCAN puts the filled d bands of Au too high, so any transitions from them begin too low, in a true metal by some tenths of an eV.", "The lowest plasmon is taken as the first energy at which ε₁ rises through zero with an ε₂ under 2, or under 5 if that zero is sharp."], "structure": {"cell": {"a": 2.881, "c": 7.666}, "sites": [["Pt", "1a", 0, 0, 0], ["Au", "1a", 0, 0, 0.4542], ["Au", "1b", 0.5, 0.5, 0.7331], ["Zn", "1b", 0.5, 0.5, 0.2117]], "relaxed_in": "r²SCAN", "starting_structure": "a calculated one from the Alexandria database"}, "values": {"unscreened_plasma_energy_of_free_electrons_eV": 7.41, "least_unscreened_plasma_energy_over_polarisations_eV": 7.17, "polarisation_of_plasmon_and_onset": "none, as they are those of the mean ε", "lowest_plasmon_eV": null, "interband_onset_eV": null, "reflectance_percent": {"450 nm": 52, "550 nm": 62, "633 nm": 71, "650 nm": 73}, "permittivity_at_633_nm": {"ε1": -12, "ε2": 11}, "interband_ε2": {"0.5 eV": 39, "0.75 eV": 37, "1 eV": 28, "1.25 eV": 25, "1.5 eV": 14, "2 eV": 10, "3 eV": 7.8, "5 eV": 5.9}, "plasmonic_quality_−ε1/ε2_at_633_nm": 1.0, "colour_CIELAB": {"L*": 83, "a*": 2, "b*": 11, "C*": 11}, "sunlight_absorbed_by_an_opaque_piece_percent": 28, "daylight_through_a_10_nm_film_percent": 36, "width_of_hyperbolic_range_eV": 0.0, "absorption_of_a_small_sphere_in_water_um2_per_um3": {"400 to 700 nm": 25, "700 to 1350 nm": 3.1}, "mean_interband_ε2_from_800_to_2500_nm": 28}, "ground_state": {"method": "r²SCAN", "program": "dft", "energy_above_hull_meV_per_atom": 80, "magnetic_order": "none"}, "notes_on_the_results": {"notes": ["The free electrons' plasma energy is 7.41 eV (7.2 across c and 7.9 along c). The mean ε₁ first rises through zero at 4.97 eV, but with an ε₂ of 5.9 that is too damped to count as a plasmon. The mean ε has no plasmon up to 24 eV.", "The mean ε₂ of the transitions between bands is already over 1 at 0.3 eV, the lowest energy that is looked at, so no onset is given.", "At 633 nm, depending on the polarisation, it reflects 70% across c and 75% along c, a contrast of 5 points.", "The absorption of a small sphere of it in water has no strong, clear peak between 0.5 and 5 eV, but rises to 67 μm² per μm³ by 5 eV. The sphere's plasmon needs ε₁ near −3.5 and a small ε₂.", "From 6.56 eV to 7.23 eV, ε₁ is negative for one polarisation and positive for another, and that is the widest of several such stretches. But to count as hyperbolic it has to be larger in size than ε₂ in both, and no such range is 0.05 eV wide. Within that stretch it comes nearest at 7.02 eV, where ε is −0.27 + 4.7i across c and 0.27 + 4.6i along c."]}, "run_times": {"this_property": ["r²SCAN single point with independent-particle optics (4 atoms, 968 k-points, 484-point k-mesh for the optics, 61 bands, k·p interpolation between the k-points): 59 s on 4 vCPUs (Intel Xeon)."]}}